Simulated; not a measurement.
{"formula": "Li2MgSi", "space_group": "P-43m", "property": "point defect", "of": {"defect": "Al on Mg's site", "site": ["Mg", "3c", 0, 0.5, 0.5]}, "method": {"name": "HSE06 supercell at one k-point, with the atoms held where r²SCAN left them after a search in PBEsol, and corrected for its size", "program": "VASP 6.6.1, with our DFT code for the band gap and the permittivities, and pydefect 0.10.1 for the correction"}, "notes": ["Only the nearest neighbours are listed, so longer bonds may be left out.", "A shallow level's depth isn't the hybrid's own, since the model takes its mass and permittivity from the study in r²SCAN.", "The remaining notes are on the crystal's structure and ground state.", "A real form can lie above another if it is made at high pressure or temperature. DFT can also misrank two forms, as r²SCAN puts rutile above anatase, and hcp Co above bcc."], "caution": "Some of these results are doubtful; see the notes after them.", "values": {"host_band_gap_eV": 0.49, "stable_charges": [1, 0], "transition_levels": [{"charges": "+1/0", "above_valence_band_eV": 0.48, "below_conduction_band_eV": 0.02, "kind": "shallow donor"}]}, "structure": {"cell": {"a": 6.348}, "sites": [["Li", "1a", 0, 0, 0], ["Li", "3d", 0.5, 0, 0], ["Li", "4e", 0.227, 0.227, 0.227], ["Mg", "1b", 0.5, 0.5, 0.5], ["Mg", "3c", 0, 0.5, 0.5], ["Si", "4e", 0.7526, 0.7526, 0.7526]], "relaxed_in": "r²SCAN", "starting_structure": "a calculated one from the Materials Project"}, "ground_state": {"method": "r²SCAN", "program": "our DFT code", "energy_above_hull_meV_per_atom": 7, "magnetic_order": "none"}, "notes_on_the_results": {"notes": ["Charges from +1 to −1 were calculated, in a supercell of 64 atoms whose images lie 11.0 Å apart. There, at one mean-value k-point, away from Γ, VASP relaxed twelve defect structures with PBEsol, and then, with r²SCAN, the best at each charge that the defect held. A relaxation stops, often at its first step in the second functional, once it is predicted to gain under 4 meV more in the first or 8 meV in the second, and that gain is counted. One that runs out of steps may have up to 50 meV left. The size correction (after Kumagai and Oba) uses a static permittivity of 25, from our DFT code's perturbation theory with r²SCAN. That functional gives this crystal a direct gap of only 0.46 eV, so the permittivity is a rough one, from a coarse k-mesh that avoids the points of high symmetry. Of two sites it is on the one that is lowest at a charge of +1, by 0.15 eV in PBEsol. Its other charges were started only there, and on another site its levels may differ.", "VASP then ran HSE06 on three of the defect's structures and on the perfect cell, with the atoms held. Those are the states that were stable in r²SCAN or might become so, and the hybrid hasn't tested any other charge. The valence-band top is the perfect cell's highest level, moved by r²SCAN's step from its k-point to the true top, and the gap of 0.5 eV is HSE06's by our DFT code.", "As the Fermi level rises through the gap, the defect's charge goes from +1 to 0. (+1/0) is shallow: no deeper state of its electron was found, and a hydrogen-like model with a calculated band mass of 0.82 free-electron masses binds it by roughly 0.018 eV. No negative state was found to be stable in the gap (though the crossing (+1/−1) lies only 0.12 eV inside the conduction band).", "Counting from the valence-band top, the study from r²SCAN's energies, in the same gap, has (+1/0) shallow, about 0.018 eV from the conduction-band bottom by a hydrogen-like model.", "At a charge of +1, it has 4 Si at 2.64 Å, 8 Li at 2.77 to 3.18 Å and 2 Mg at 3.21 Å, where Mg had 4 Si at 2.76 Å, 8 Li at 2.84 to 3.17 Å and 2 Mg at 3.17 Å.", "In HSE06 some of the charge is in a band at a charge of 0, so that state is left out.", "At a charge of −1 the extra electrons spread widely from each of the search's usual starting structures that settled in PBEsol, whose conduction band lies too low. So four distorted starting structures were relaxed again at a k-point where that band lies 0.63 eV higher. The lowest structure that kept those electrons localised was relaxed in r²SCAN at the usual k-point, and kept them there too.", "These further numbers aren't settled. A state at a charge of 0 isn't counted, since some of the charge is in a band. If it is counted, then by HSE06's own states, at +1, 0 and −1, (+1/0) lies 0.00 eV below the conduction-band bottom. The energy of so spread an electron depends on the cell. At its one k-point, the perfect crystal's lowest empty level lies 0.27 eV above the conduction-band bottom, and the electron gains up to 0.13 eV by exchange with itself.", "The remaining notes are on the crystal's structure and ground state.", "The crystal lies 7 meV per atom above another structure of this formula, one from our own calculations in space group P6_3mc.", "In r²SCAN, a gap as narrow as this crystal's is often half the real one, or less."], "on_the_method": {"known_error": "Twenty donors' levels were 0.13 eV from measured ones on average, but the eight deeper than 0.1 eV were 0.3 off and the worst 1.2."}}, "run_times": {"this_property": ["Our DFT code, r²SCAN single point (16 atoms, 54 k-points): 8 s on 4 vCPUs (AMD EPYC).", "Our DFT code, HSE06 single point with band energies (16 atoms, 54 k-points, bands at 2 k-points): 37 s on 16 vCPUs (AMD EPYC).", "Our DFT code, r²SCAN single point with band energies (16 atoms, 5×5×5 k-mesh, bands at 4 k-points): 8 s on 4 vCPUs (AMD EPYC).", "Our DFT code, r²SCAN DFPT permittivity and Born charges with their ground state (16 atoms, 32 k-points): 2.0 min on 4 vCPUs (AMD EPYC).", "Our DFT code, r²SCAN DFPT Γ-point phonons with their ground state (16 atoms, 32 k-points): 2.8 min on 16 vCPUs (AMD EPYC).", "pydefect, finite-size charge corrections, 14 runs: 1 to 3 s each on 4 vCPUs (AMD EPYC), summing to 30 s.", "Its runs, timed or not, include those on the perfect crystal, and the semilocal search for the defect's structures."]}}